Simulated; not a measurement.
{"material": "amorphous SiO₂/largely crystalline HfO₂ with an oxide layer of 75% Yb and 25% Mg", "family": "dipole layers between amorphous silica and largely crystalline hafnia", "design": {"dopant": "Mg", "codopant": "Yb", "share": 75}, "added_cations_1e14_per_cm2": {"Mg": 1.81, "Yb": 5.44}, "method": "Learned potentials made this structure. NEP89 quenched the two films, and PET-MAD relaxed them, and then, with every mass set to 25 u, melted the middle of the stack at 5000 K, held it at 3200 K for 4.5 ps, cooled it to 1400 K in 9 ps and then to 100 K, and relaxed it. r²SCAN in VASP at 420 eV (PAW, Γ point, dipole correction) then relaxed it for up to 12 steps, towards 0.12 eV/Å. Atoms tagged 0 stayed where the potentials put them, and those tagged 2 moved as one body. A threshold shift is the vacuum step of a blank, which is the same stack with a layer of HfO₂, less this stack's. The learned potential is poor for open 4f shells, so it melted Lu in place of Yb, and only the DFT relaxation tells the two apart. There Yb is trivalent, with its 4f electrons held in the core, so their levels are left out of the gap. Our DFT code has no PAW file of Eu, Gd or Yb with 4f in the core, so VASP calculated these cells. The undoped ones are our DFT code's.", "check_against_measurements": "This method missed its check: for six elements, differences between mean shifts were 0.32 V off, where 0.25 was allowed and predicting no change gives 0.44. That supports a large change's direction, and not its size. The other quantities are unchecked. No measured shift was compared for Yb.", "limits": "There is no silicon channel, gate metal or fixed charge, and the layer was put at the interface by hand. The potentials have no explicit long-range electrostatics. PET-MAD's energies favour large dipoles more than r²SCAN's do, so it probably exaggerates differences between layers. The slab's free faces can set its gap. The melt's height is fixed by an assumed volume for each oxide, which the added thickness mostly repeats.", "note": "This is one small glass. Its step scatters from glass to glass by 0.6 to 1.2 V, depending on the layer, so only the mean of many is a prediction. A state's shares are of its weight inside VASP's PAW spheres, and another division would give other shares.", "zero_of_the_shifts": "The blank only adds HfO₂ to HfO₂, which should shift nothing, yet its vacuum step lies 0.26 ± 0.05 V from that of the stack with no layer, for an unknown cause. So the zero of these shifts is unsure by about that much, and those from the blank were mostly more negative than the measured ones.", "threshold_shift_of_all_cells_V": {"mean": -0.277, "standard_error": 0.067, "cells": 126, "mean_from_the_stack_with_no_layer": -0.003}, "r2SCAN": {"vacuum_step_hafnia_less_silica_eV": -1.412, "slab_gap_eV": 4.167, "highest_filled_state_shares": {"O": 0.98, "Si": 0.01, "Hf": 0.0, "Mg": 0.01, "Yb": 0.01}, "lowest_empty_state_shares": {"O": 0.15, "Si": 0.0, "Hf": 0.81, "Mg": 0.0, "Yb": 0.04}, "threshold_shift_V": -0.05, "largest_force_left_eV_per_angstrom": 0.084, "dopants": {"Mg": {"effective_coordination_number": 3.85, "oxygen_bond_angstrom": 1.971, "share_of_its_oxygens_on_Si": 0.88, "share_of_its_oxygens_on_Hf": 0.38}, "Yb": {"effective_coordination_number": 5.51, "oxygen_bond_angstrom": 2.22, "share_of_its_oxygens_on_Si": 0.46, "share_of_its_oxygens_on_Hf": 0.71}}, "Si_O_Si_bridges": 38, "oxygens_on_one_Si": 20, "O_O_bonds": 0}, "structure_from_the_learned_potentials": {"cell_angstrom": [10.5, 10.5, 29.0], "elements": "O Si O O O O O O O O O O O Si Si Si O O Si Si O O O O Si Si O Si Si O Si O Si O O O O Si O Si Si O O O Si O O O O O Si O O O O O O O Si O Si O Si O O Si Si Si Si O O O Hf O O Hf Hf O O O O O O O O O O O O Hf O O O Hf O Hf O O O O O O Hf O Hf O O Hf Hf Hf O O Hf O O O Hf Hf O O O O Hf O Hf Hf O Hf O Hf O Hf O O Hf Hf O O O Hf O O O Hf O Mg O Yb O O Mg O O Yb O O O Yb Yb Yb Yb O O", "tags": "0110011100010000110011011111000110010011100000101001011000011110001100111112112222211121222111121121222111221121222211221121212211222112221112121111111111111111111", "positions_angstrom": [[9.02, 7.674, 6.177], [9.808, 7.614, 11.44], [0.447, 6.941, 10.519], [6.569, 7.898, 8.786], [5.704, 0.952, 7.828], [4.435, 2.446, 16.31], [4.403, 5.668, 12.729], [2.53, 1.96, 9.649], [7.184, 9.766, 6.239], [5.627, 4.313, 5.61], [6.888, 3.154, 7.495], [2.16, 3.428, 11.928], [9.786, 10.264, 6.136], [10.114, 6.482, 6.515], [3.222, 9.884, 6.457], [6.782, 3.162, 5.867], [10.416, 8.902, 12.329], [9.552, 6.73, 15.73], [4.653, 4.762, 6.876], [9.652, 3.538, 6.151], [5.651, 6.181, 10.487], [9.483, 4.15, 10.262], [3.261, 10.345, 8.009], [5.765, 2.22, 9.896], [4.297, 5.592, 11.127], [1.766, 6.268, 9.818], [1.818, 9.89, 10.213], [9.23, 2.961, 11.344], [9.175, 4.836, 8.773], [6.327, 1.685, 5.376], [5.993, 0.391, 6.304], [7.034, 10.293, 10.066], [3.161, 3.388, 15.967], [0.166, 2.249, 6.01], [3.303, 5.57, 6.452], [9.08, 3.633, 12.925], [5.41, 5.811, 7.842], [2.508, 6.942, 6.869], [7.871, 0.795, 19.17], [1.022, 9.25, 13.552], [7.665, 8.941, 9.452], [2.224, 7.022, 8.461], [3.272, 8.268, 6.376], [9.987, 6.098, 8.107], [8.67, 9.215, 6.667], [1.891, 0.118, 5.835], [9.274, 6.569, 12.523], [4.352, 3.371, 7.713], [2.036, 7.977, 13.753], [10.084, 5.055, 5.704], [0.534, 0.724, 6.539], [10.422, 1.896, 11.511], [1.067, 7.062, 6.157], [2.548, 4.145, 17.276], [8.699, 1.727, 17.029], [8.748, 9.251, 8.289], [8.274, 3.358, 5.295], [9.363, 3.619, 7.734], [5.638, 2.512, 8.301], [4.042, 4.162, 10.41], [6.585, 1.166, 10.878], [2.958, 6.518, 10.899], [8.769, 2.758, 14.39], [4.597, 10.316, 5.736], [0.81, 0.624, 8.168], [6.348, 6.304, 9.042], [2.554, 3.438, 10.364], [7.696, 0.543, 17.568], [2.168, 0.381, 9.058], [7.698, 5.417, 9.037], [8.57, 8.227, 10.616], [1.657, 4.638, 9.595], [9.68, 5.573, 14.144], [7.378, 3.551, 19.996], [3.603, 8.444, 20.119], [2.048, 0.782, 23.272], [2.06, 3.272, 19.124], [4.274, 6.273, 18.817], [3.797, 7.181, 23.704], [3.796, 9.988, 23.645], [7.295, 9.99, 23.652], [7.298, 1.931, 23.703], [3.797, 4.738, 23.65], [10.418, 0.402, 18.781], [1.123, 5.378, 18.994], [2.036, 7.987, 17.908], [9.037, 4.785, 21.696], [3.844, 3.739, 20.017], [9.046, 7.506, 21.888], [9.046, 0.784, 23.274], [5.546, 10.033, 21.691], [1.103, 5.252, 14.349], [0.604, 9.563, 15.093], [5.513, 8.106, 19.296], [0.449, 8.604, 20.093], [2.047, 6.033, 23.277], [7.299, 9.122, 14.828], [6.791, 6.206, 15.377], [9.036, 10.034, 21.69], [3.85, 4.595, 15.121], [7.295, 4.74, 23.658], [5.546, 4.784, 21.695], [5.548, 0.783, 23.276], [2.939, 1.513, 18.869], [4.161, 0.615, 17.219], [4.236, 10.149, 15.43], [3.797, 1.929, 23.702], [0.298, 3.369, 22.176], [9.249, 2.432, 18.996], [2.362, 6.885, 19.426], [2.045, 4.78, 21.694], [8.328, 9.544, 17.393], [3.799, 8.618, 22.173], [2.048, 2.254, 21.885], [5.547, 7.506, 21.891], [2.044, 10.029, 21.689], [2.954, 6.091, 13.964], [8.667, 5.761, 19.745], [0.295, 9.988, 23.642], [0.298, 7.181, 23.702], [4.874, 9.746, 18.391], [2.185, 0.012, 17.101], [0.298, 8.618, 22.172], [0.424, 2.83, 17.672], [7.297, 3.374, 22.179], [9.126, 9.319, 19.421], [7.298, 7.182, 23.705], [3.798, 3.37, 22.176], [0.294, 3.029, 20.137], [5.621, 4.55, 19.519], [0.299, 1.929, 23.701], [9.046, 6.035, 23.28], [5.549, 2.256, 21.89], [6.768, 6.206, 19.709], [7.815, 7.825, 16.138], [5.548, 6.034, 23.28], [9.047, 2.258, 21.888], [0.296, 4.739, 23.647], [9.131, 7.344, 18.7], [5.234, 6.013, 16.495], [6.162, 7.59, 17.398], [2.047, 7.503, 21.887], [7.255, 2.243, 14.591], [7.297, 8.623, 22.176], [9.956, 1.678, 14.474], [6.409, 2.866, 16.292], [1.612, 0.127, 12.945], [6.083, 0.227, 14.338], [7.915, 2.087, 11.133], [9.119, 4.03, 15.376], [0.462, 0.069, 11.261], [5.951, 0.727, 12.286], [5.89, 4.348, 17.504], [1.299, 2.167, 13.282], [7.264, 8.754, 20.077], [3.753, 7.044, 15.534], [9.038, 4.46, 18.316], [0.211, 4.906, 17.089], [1.935, 10.087, 19.327], [2.536, 8.782, 15.922], [0.369, 1.027, 16.428], [6.321, 0.891, 16.81], [2.01, 2.46, 15.299]]}, "structure_after_r2SCAN": {"cell_angstrom": [10.5, 10.5, 29.0], "elements": "O Si O O O O O O O O O O O Si Si Si O O Si Si O O O O Si Si O Si Si O Si O Si O O O O Si O Si Si O O O Si O O O O O Si O O O O O O O Si O Si O Si O O Si Si Si Si O O O Hf O O Hf Hf O O O O O O O O O O O O Hf O O O Hf O Hf O O O O O O Hf O Hf O O Hf Hf Hf O O Hf O O O Hf Hf O O O O Hf O Hf Hf O Hf O Hf O Hf O O Hf Hf O O O Hf O O O Hf O Mg O Yb O O Mg O O Yb O O O Yb Yb Yb Yb O O", "tags": "0110011100010000110011011111000110010011100000101001011000011110001100111112112222211121222111121121222111221121222211221121212211222112221112121111111111111111111", "positions_angstrom": [[9.02, 7.674, 6.177], [9.784, 7.529, 11.416], [0.436, 6.894, 10.486], [6.569, 7.898, 8.786], [5.704, 0.952, 7.828], [4.604, 2.272, 16.082], [4.45, 5.614, 12.695], [2.54, 1.948, 9.661], [7.184, 9.766, 6.239], [5.627, 4.313, 5.61], [6.888, 3.154, 7.495], [2.129, 3.497, 11.897], [9.786, 10.264, 6.136], [10.114, 6.482, 6.515], [3.222, 9.884, 6.457], [6.782, 3.162, 5.867], [10.411, 8.795, 12.313], [9.596, 6.652, 15.615], [4.653, 4.762, 6.876], [9.652, 3.538, 6.151], [5.649, 6.183, 10.477], [9.502, 4.128, 10.243], [3.261, 10.345, 8.009], [5.778, 2.226, 9.891], [4.31, 5.566, 11.104], [1.767, 6.25, 9.801], [1.818, 9.854, 10.181], [9.278, 2.898, 11.282], [9.175, 4.836, 8.773], [6.327, 1.685, 5.376], [5.993, 0.391, 6.304], [7.047, 10.284, 10.047], [3.316, 3.213, 15.79], [0.166, 2.249, 6.01], [3.303, 5.57, 6.452], [9.181, 3.537, 12.87], [5.41, 5.811, 7.842], [2.508, 6.942, 6.869], [8.066, 0.676, 19.053], [1.075, 9.127, 13.475], [7.667, 8.929, 9.446], [2.224, 7.022, 8.461], [3.272, 8.268, 6.376], [9.987, 6.098, 8.107], [8.67, 9.215, 6.667], [1.891, 0.118, 5.835], [9.27, 6.45, 12.468], [4.352, 3.371, 7.713], [2.095, 7.848, 13.646], [10.084, 5.055, 5.704], [0.534, 0.724, 6.539], [10.467, 1.816, 11.413], [1.067, 7.062, 6.157], [2.737, 3.946, 17.123], [8.853, 1.597, 16.903], [8.748, 9.251, 8.289], [8.274, 3.358, 5.295], [9.363, 3.619, 7.734], [5.638, 2.512, 8.301], [4.05, 4.142, 10.377], [6.602, 1.158, 10.844], [2.952, 6.469, 10.897], [8.882, 2.642, 14.316], [4.597, 10.316, 5.736], [0.81, 0.624, 8.168], [6.348, 6.304, 9.042], [2.554, 3.445, 10.33], [7.845, 0.422, 17.457], [2.168, 0.381, 9.058], [7.698, 5.417, 9.037], [8.567, 8.196, 10.603], [1.667, 4.625, 9.532], [9.687, 5.462, 14.084], [7.53, 3.409, 19.799], [3.775, 8.285, 19.944], [2.226, 0.624, 23.069], [2.242, 3.14, 18.96], [4.433, 6.131, 18.66], [3.975, 7.022, 23.501], [3.975, 9.829, 23.442], [7.474, 9.831, 23.449], [7.477, 1.773, 23.5], [3.976, 4.58, 23.447], [10.602, 0.212, 18.574], [1.34, 5.237, 18.78], [2.221, 7.885, 17.757], [9.216, 4.627, 21.493], [4.028, 3.581, 19.84], [9.224, 7.348, 21.685], [9.225, 0.626, 23.072], [5.724, 9.875, 21.488], [1.112, 5.151, 14.425], [0.703, 9.443, 15.024], [5.68, 7.966, 19.134], [0.633, 8.434, 19.911], [2.226, 5.874, 23.074], [7.426, 9.043, 14.674], [6.881, 6.119, 15.197], [9.215, 9.875, 21.487], [3.935, 4.44, 14.942], [7.474, 4.582, 23.455], [5.725, 4.626, 21.492], [5.727, 0.625, 23.073], [3.108, 1.378, 18.703], [4.326, 0.493, 17.106], [4.404, 9.976, 15.347], [3.975, 1.77, 23.499], [0.476, 3.211, 21.973], [9.405, 2.342, 18.836], [2.513, 6.764, 19.261], [2.223, 4.622, 21.491], [8.438, 9.414, 17.253], [3.978, 8.46, 21.97], [2.226, 2.096, 21.682], [5.726, 7.347, 21.688], [2.223, 9.871, 21.486], [2.968, 5.941, 13.898], [8.831, 5.655, 19.569], [0.473, 9.83, 23.439], [0.476, 7.022, 23.499], [5.026, 9.616, 18.262], [2.361, -0.106, 16.946], [0.476, 8.459, 21.969], [0.584, 2.69, 17.52], [7.476, 3.216, 21.976], [9.298, 9.178, 19.243], [7.477, 7.024, 23.502], [3.976, 3.211, 21.973], [0.47, 2.886, 19.955], [5.78, 4.434, 19.337], [0.477, 1.771, 23.498], [9.224, 5.876, 23.076], [5.728, 2.098, 21.687], [6.936, 6.075, 19.527], [7.896, 7.738, 15.977], [5.727, 5.875, 23.077], [9.226, 2.099, 21.685], [0.474, 4.58, 23.444], [9.288, 7.223, 18.535], [5.351, 5.898, 16.337], [6.274, 7.459, 17.241], [2.226, 7.345, 21.684], [7.379, 2.1, 14.481], [7.475, 8.465, 21.973], [10.09, 1.587, 14.385], [6.557, 2.751, 16.164], [1.636, 0.008, 12.851], [6.176, 0.139, 14.249], [7.95, 2.046, 11.09], [9.173, 3.913, 15.318], [0.405, -0.048, 11.205], [5.949, 0.717, 12.237], [6.016, 4.236, 17.324], [1.37, 2.059, 13.157], [7.438, 8.61, 19.892], [3.808, 6.872, 15.436], [9.243, 4.349, 18.174], [0.411, 4.728, 16.88], [2.11, 9.921, 19.131], [2.685, 8.67, 15.778], [0.522, 0.874, 16.318], [6.462, 0.787, 16.721], [2.143, 2.294, 15.147]]}, "run_times": ["melt and quench of 2 cells with the learned potential PET-MAD, 64 runs (163 atoms): 2,110 to 5,695 s each on 4 vCPUs (AMD EPYC, Intel Xeon).", "r²SCAN relaxation in VASP, 128 runs (163 atoms): 940 to 15,876 s each on 16 vCPUs (AMD EPYC, Intel Xeon).", "HSE06 single point in VASP, 4 runs (163 atoms): 1,570 to 2,206 s each on 16 vCPUs (AMD EPYC)."]}